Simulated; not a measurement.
{"material": "amorphous Ge₃₅Te₃₄S₃₁", "nominal_atomic_percent": {"Ge": 35.0, "S": 31.0, "Te": 34.0}, "how_its_cells_were_made": "A learned potential (a NEP) cooled 6 melts of about 100 atoms (starting temperature 1200 K) at 0.7 K/ps, under 0.3 GPa, and another, PET-MAD, annealed them. VASP, in r²SCAN+rVV10 without spin, then relaxed each glass's atoms and volume at 0 K. The melts were cooled under a load, which was chosen to bring six trial glasses near their measured densities. So fast a quench leaves more disorder than a real glass has, and the composition may really crystallise or unmix.", "cells": 6, "density": {"method": "The volume that VASP's r²SCAN+rVV10 gave after the learned potential's quench.", "known_error": "It was about 4% under the measured density in 32 chalcogenide glasses and films.", "g_per_cm3": 4.32}, "thermal_conductivity": {"method": "Calculated by the harmonic theory of Allen and Feldman, in r²SCAN+rVV10 without spin, by our plane-wave PAW DFT code. That relaxed each cell's atoms again at its volume, to 0.003 eV/Å, and found its force constants by perturbation theory, at 300 eV and Γ. They were interpolated to 4×4×4 wavevectors, with the long-ranged forces of the Born charges. Those forces are left out in cells 3 and 4, and the levels there are smeared by 0.05 eV. A mode's diffusivity sums its couplings to the others by the heat flux, and we gave that sum's delta function a Gaussian's standard deviation of 0.43 to 0.46 meV, which is four spacings of the lower half of the modes. The modes have Bose–Einstein statistics, and the structure is frozen at every temperature. Anharmonicity, the long free paths of sound waves, any electrons' heat and a film's interfaces are left out.", "known_error": "It usually reads low, and it failed its check on changes. For about 35 chalcogenide glasses and films at room temperature, it gave a median of about 0.75 of the measured value, and 0.6 to 1.15 for eight in ten. Most bulk selenides read about 0.7, as did Ge₂Sb₂Te₅, the best-measured film, while one laboratory's films and two Te-rich glasses mostly read high. It followed the changes among bulk Ge–Ga–Se glasses, but among like tellurides it did worse than assuming none. Other temperatures are unchecked, and many such glasses soften or crystallise below 600 K.", "numerical_tests": "In tests on about ten chalcogenide cells, another k-point moved the value at 300 K by up to 4%, and the recommended 500 eV by about 1% at most. Leaving out the Born charges' forces lowered it by 2 to 6%. VASP's force constants, with our own sum, gave 7% more in one cell. Twice the atoms moved GeSe₂'s by −1 ± 3%.", "cautions": ["Some of these results are doubtful; see the notes after them."], "at_300_k_w_per_m_k": 0.146, "its_standard_error_over_the_cells": 0.002, "by_cell_at_300_k_w_per_m_k": {"1": 0.15, "2": 0.151, "3": 0.137, "4": 0.148, "5": 0.147, "6": 0.141}, "thermal_diffusivity_at_300_k_mm2_per_s": 0.114, "by_temperature_w_per_m_k": {"100 K": 0.13, "150 K": 0.139, "200 K": 0.142, "250 K": 0.144, "300 K": 0.146, "400 K": 0.147, "500 K": 0.147, "600 K": 0.148}, "notes_on_the_results": {"cautions": ["In cell 2, some interpolated modes away from Γ are imaginary, and are left out.", "Cell 3: Its response to a field was very uneven, or off by over 10% by the program's estimate, so it was run again without the field.", "Cell 4: Its response to a field was very uneven, or off by over 10% by the program's estimate, so it was run again without the field."]}}, "minimum_thermal_conductivity": {"method": "Cahill and Pohl's formula, for comparison, with the speeds of sound from Voigt's averages of VASP's r²SCAN+rVV10 elastic constants. For those a learned potential proposed how the ions follow a strain.", "known_error": "It reads high. For about 35 chalcogenides, the value at 300 K was a median 1.3 times the measured one, and 1.1 to 2.1 for eight in ten. Such cells' Young's moduli average about 14% under the measured ones, so the speeds are probably a little low.", "longitudinal_and_transverse_speeds_km_per_s": [2.53, 1.42], "at_300_k_w_per_m_k": 0.3, "at_high_temperature_w_per_m_k": 0.31}, "thermodynamics": {"method": "Our harmonic sums over the same r²SCAN+rVV10 modes of our DFT code, at constant volume.", "known_error": "They weren't checked against measurements. They leave out anharmonicity, expansion, the glass transition and the configurational entropy.", "heat_capacity_j_per_g_k": {"100 K": 0.207, "150 K": 0.25, "200 K": 0.273, "250 K": 0.287, "300 K": 0.295, "400 K": 0.304, "500 K": 0.308, "600 K": 0.311}, "vibrational_entropy_at_300_k_j_per_k_and_mole_of_atoms": 38.9, "zero_point_energy_mev_per_atom": 30.5}, "vibrations": {"method": "Our sums over the same harmonic r²SCAN+rVV10 modes and Allen–Feldman diffusivities of our DFT code, with the cells pooled. A participation ratio is 1 where all atoms share a mode's energy equally.", "known_error": "They weren't checked against measurements. In four cells of various glasses, VASP's wavenumbers agreed within about 5 cm⁻¹ (root mean square). So small a cell describes the lowest band poorly, and overstates a localised mode's participation ratio.", "columns": ["per cent of the modes", "their mean diffusivity in mm²/s", "per cent of the conductivity at 300 K", "their mean participation ratio at Γ", "per cent of the infrared intensity at Γ, by the Born charges of cells 1, 2, 5 and 6"], "by_wavenumber_per_cm": {"0 to 50": [14.3, 0.309, 41.6, 0.34, 2.0], "50 to 100": [24.2, 0.164, 36.8, 0.39, 6.1], "100 to 150": [16.5, 0.078, 11.8, 0.28, 8.5], "150 to 200": [13.7, 0.042, 5.1, 0.2, 10.7], "200 to 250": [9.5, 0.025, 2.0, 0.1, 13.5], "250 to 300": [3.4, 0.01, 0.3, 0.04, 7.3], "300 to 350": [6.8, 0.016, 0.8, 0.06, 22.0], "350 to 400": [9.4, 0.022, 1.5, 0.09, 25.0], "400 to 450": [2.2, 0.008, 0.1, 0.06, 4.9]}}, "dielectric_response": {"method": "Perturbation theory in r²SCAN+rVV10 by our DFT code, on one shifted k-point, with the ions' part from the harmonic modes at Γ. One soft mode can dominate that part in a cell, so these are medians over cells 1, 2, 5 and 6.", "known_error": "These weren't checked against measurements, and defect levels in a quenched cell's gap can inflate them. In 99 chalcogenide cells the electronic constant was a median 6% above that of a method in VASP, and the static one 9%. In cells 1, 2, 5 and 6, the program warned that the k-points may be too few for this response.", "electronic_dielectric_constant": 10.1, "static_dielectric_constant": 17.1, "mean_born_charges_e": {"Ge": 2.33, "S": -1.85, "Te": -0.71}}, "run_times": ["r²SCAN+rVV10 relaxation, perturbation theory with a field and Allen–Feldman sums in our DFT code, 6 runs (100 atoms): 777 to 903 s each on 16 vCPUs (AMD EPYC).", "r²SCAN+rVV10 relaxation, perturbation theory and Allen–Feldman sums in our DFT code, 2 runs (100 atoms): 783 to 817 s each on 16 vCPUs (AMD EPYC, Intel Xeon)."]}